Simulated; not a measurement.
{"film": "MoSi2", "face": "tetragonal MoSi₂(112)", "precursor": "MoO2Cl2", "co_reactants": ["SiCl4", "H2"], "about": "A calculated cycle of thermal atomic layer deposition (ALD), in growth on one face of the film itself, so it says nothing of nucleation on another material. Its values are calculated, and use a measurement only where they say so. The precursor and the process may never have been tried, and volatility wasn't calculated. * marks an adsorbed species, (g) a gas and (s) a solid. Formulas show which atoms are joined, and no multiple bonds.", "caveat": "In rev-vdW-DF2's tests of this slab with Cl, CO and an adatom, a finer k-mesh than the energies' moved an energy of adsorption by up to 0.02 eV (1.8%), a wider cell (where the site was the same) by 0.03 eV (2.3%), and more held layers by 0.09 eV (7.4%), where the percentages are of those energies' mean size. Its outer atoms shift off their symmetric places, in patterns that lie within 0.02 eV a cell of one another. The film is taken to be this form of the crystal, though it may grow in another, or be amorphous.", "series": ["Thermal ALD on tetragonal MoSi₂(112) with SiCl4 and then H2, in which the metal's precursor changes", "Thermal ALD on tetragonal MoSi₂(112) from MoO2Cl2, in which the co-reactant changes", "Thermal ALD from MoO2Cl2 and SiCl4 and then H2, in which the film or its face changes"], "conditions": "MoO2Cl2 at 10 Pa for 2 s, then SiCl4 at 100 Pa for 10 s, then H2 at 100 Pa for 10 s, each followed by 5 s in vacuum.", "method": {"slab": "The slab was cut from the crystal at rev-vdW-DF2's lattice (a = 3.215, c = 7.867 Å), and is 8.3 Å thick, with its lowest 57% of atoms held and Si outermost. In rev-vdW-DF2 it had the lowest surface energy of 19 endings of 9 low-index faces that aren't polar, each in its smallest cell, at chemical potentials midway between those of the film's equilibria with its two neighbouring solids.", "dft": "Plane-wave PAW DFT in our DFT code. Each adsorbed fragment and each step was calculated alone on a slab about 11 to 14 Å wide. Learned potentials proposed poses and paths, and rev-vdW-DF2 gave the structures and the adsorbates' harmonic vibrations. r²SCAN+rVV10, optB88-vdW and RPBE are single points on those. optB88-vdW is close kin to rev-vdW-DF2, so their agreement shows little. RPBE has no dispersion, and can leave a molecule unbound on those structures, which acts as a false barrier to its landing, so its kinetics means little for bulky precursors.", "network": "The steps were listed by rule: the loss of each ligand, the scissions of small fragments, chosen transfers of H and of ligands, and the ways to volatile products. A step outside that list may be faster. A metal complex or silane that any of our cycles doses is taken only in the pose in which it lands, even where a step makes it on the face. Some have a form that is lower by 0.2 to about 2 eV, so such a step can be far too slow.", "rates": "Harmonic transition-state theory, on the adsorbates' own modes less a saddle's lowest, with those under 50 cm⁻¹ raised to that, and ideal gases with their full entropy. There's no tunnelling, and equivalent paths count once. Diffusion and a molecule's landing in its adsorbed state are assumed to have no barrier. An atom joins or leaves a solid, with no barrier, as a bare adatom. On a flat face a lone one usually lies well above the solid, so the last ligand may leave more easily at a real step or island. A metal atom can also do so with one of the face's O, as at a kink, and in a further run with one halogen. Either can give etching, which may or may not be real. Where DFT's layers of a compound film's own elements, or of Al or Zn, gather into islands, atoms also pass straight between those and the solids, which can speed etching as well as growth, though a step's values are a lone adatom's. Other atoms first have to leave theirs.", "simulation": "Our own mean-field rate equations, with 15 sites a nm² and nothing fitted to measurements, ran from the clean face for up to 100 cycles. Residues can go on building up for thousands, so even a growth that isn't marked as still changing may later fall, or stop. By-products never return, one with a metal, Si or B but no C or H leaves no faster than its vapour pressure in that functional allows (where it isn't also a reactant, and the calculated solids and 100 Pa of O2 can make it up; RPBE's is often many powers of ten above the others', and can give false etching), and the face keeps its structure. In a cycle, residues stay on top and block the face, and a solid that their chemical potentials favour is only noted. The precursor was also run by itself, on the steps that all its cycles on this face share, and once more with its metal's carbides, nitrides, oxides and phosphides free to grow and one atomic layer of the film within reach. Any carbon of its own can also become graphite, with no barrier, in a third such run, and in no other. In those three its own O, and its N except on a nitride, are crowded as its other fragments are. No other solid has a surface of its own, so the model can miss the growth of an oxide that ends a real window. The cycles ended sooner only where they repeated exactly, or were very slow to integrate. Any others are marked as still changing if their deposit varied by over 5% plus 0.005 atoms a nm² in the last 30, unless they swing. A swing's mean can depend on the time steps. The metal and each calculated compound of the film's two elements can grow, with no barrier to nucleation or to mixing, though a bare metal atom reaches a compound only through its pure solid, and one atomic layer of the earlier film can react in each cycle, or in the whole of a reactant's run by itself. Many windows rest on that depth. Si or B that nothing takes up stays adsorbed, so its dose limits itself by assumption. Bare foreign adatoms that are under 1e-20 a site name no solid, unless the face also holds islands of them, or bare carbon chains.", "crowding": "A fragment's binding weakens as in DFT's layers of it, or of one with the same two or more atoms other than H, and steeply beyond the densest, which a small cell can make too sharp for a large ligand. Any other, and NH3, is raised by the layer's spreading pressure times its van der Waals footprint, and if it's volatile by at most its binding. Any attraction in DFT's layers is left out, unless single atoms gather into islands. A gas with a calculated vapour pressure counts as volatile above 1e-4 Pa, a sharp switch that can itself start or stop the growth. Only this cycle's own layers lend their curves, so another cycle on this face may crowd the same fragment differently. A molecule that may lie on top of the layer takes almost no room, so one that evaporates slowly can pile up past a layer. A metal complex's saddle is raised as its reactants are, and any other by the mean of its two sides. There are no hydrogen bonds between unlike species, so NH3 and H2O are hindered too much. In 5678 of our rev-vdW-DF2 calculations of a fragment or a saddle in a layer of another, made after this rule was chosen, the mean rise was 0.52 eV, and 0.80 eV by this rule, whose mean error was 0.50 eV (77% of the rises' mean size). 40% of those layers were of O, CO, Cl or F, and 75% on pure metals. A full layer can jam, since a step's products need their whole size in it, which can give a false lack of growth. Growth can be very sensitive to those sizes: making one residue 7% smaller cut one cycle's a hundredfold, and giving fragments that differ only in H their own sizes, in place of one, moved some onsets by over 200 K, in several functionals alike. The model also assumes that H crowds only H, that bare metal atoms crowd only each other, that a co-reactant's own O, N, halogen, Si, B, Al or Zn species crowd only each other (but for O beside a halide or oxide precursor), and that all the rest crowd each other. In DFT's layers those groups do crowd each other. The assumption stands in for a real layer's defects and for reactions on top of it, so the groups' amounts can add up to more than a real face holds. One further run has a single group."}, "checks_against_measurements": ["This model missed our pass mark against published processes (70% of each outcome right, and temperatures within 50 K, better than guessing their median and 75% in order). So did an earlier version, whose cases guided its changes. It ran at its own doses, on flat faces, and is fitted to no case, but wasn't built blind to any. Growth counted, self-limited or not, at any temperature that the paper tried, unless one foreign solid stayed favoured. The figures are rev-vdW-DF2's. Its new cases are too few for a pass. Of 6 processes that grew the metal, it grew it in 3, but all of those are just old cases with one more dose. In 6 that grew an oxide or a nitride, it grew no metal, but nothing else either. For 7 precursors, its temperatures of decomposition were a mean 219 K from the published ones (42% of the absolute temperature; +162 K with its sign), or 120 K (23%; +40 K) if their carbon can become graphite, against 85 K for guessing their median. Many of the published ones are only upper bounds, and one is disputed. On the old cases, which are no test of the changes, it grew the metal in 19 of the 24 that did (RPBE in 4, and rev-vdW-DF2 in 2 if every adsorbate crowds every other), and wrongly in 3 of the 11 that didn't. It was off by 78 K (16%; +58 K) in 18 lowest reported temperatures of growth, against 47 K for guessing, and by 267 K (50%; +255 K) in 8 of decomposition, or 126 K (24%; +37 K) with graphite, against 86 K. Temperatures outside 50 to 650 °C count as those ends, and without graphite 9 of the 15 precursors didn't decompose below 650 °C. Most of the processes that grew the metal burn the ligands of Ru, Rh or Ir, and none confirms the model's growth from a chloride, or of a silicide or an aluminide.", "Against the tabulated enthalpies of 26 whole reactions of 12 precursors (halides, carbonyls and RuO₄), for each molecule of precursor, the mean absolute error was 1.57 eV (47% of the mean size) in rev-vdW-DF2, 1.59 (47%) in r²SCAN+rVV10, 1.94 (57%) in optB88-vdW and 1.76 (52%) in RPBE. Every one was too far uphill in every method, so the methods' spread doesn't show this error. VASP repeated three of them in all but RPBE, and was a further 0.05 to 0.36 eV uphill (2% to 13% of the error). In rev-vdW-DF2, 93 differences between them of over 0.3 eV (5.1 on average) were 15% off, and 95% had the right sign. So rev-vdW-DF2 missed our pass mark (0.5 eV and 15%). For 3 that burn two precursors' ligands, the mean absolute error was 5.53 eV (8.9% of the mean size) in rev-vdW-DF2, 4.46 (7.1%) in r²SCAN+rVV10, 5.67 (9.1%) in optB88-vdW and 4.88 (7.8%) in RPBE. So rev-vdW-DF2 missed our pass mark (the same).", "Against 15 barriers of small molecules on Ru, Rh, Ir and NiAl, derived from measurements (three are those of functionals that match molecular beams, one of them RPBE), the mean absolute error was 0.41 eV (46% of the mean size) in rev-vdW-DF2, 0.50 (55%) in r²SCAN+rVV10, 0.35 (39%) in optB88-vdW and 0.16 (18%) in RPBE. On average rev-vdW-DF2 put the 7 from the gas 0.56 eV (77%) too low, the 5 splittings on the surface 0.29 eV (31%) too low and the 3 recombinations 0.28 eV (22%) too high. In rev-vdW-DF2, 29 differences between them of over 0.2 eV (0.87 on average) were 58% off, and 86% had the right sign. So rev-vdW-DF2 missed our pass mark (0.2 eV and 25%, with differences under 50% off and 85% right in sign). RPBE met it. Trends between faces are barely tested. No measured case had a halogen, a precursor or a large ligand, or was on Mo or a silicide.", "Against 9 binding energies of H, O and small molecules on Ru, Rh and Ir, derived from measurements, the mean absolute error was 0.33 eV (29% of the mean size) in rev-vdW-DF2, 0.49 (43%) in r²SCAN+rVV10, 0.33 (29%) in optB88-vdW and 0.29 (25%) in RPBE. In rev-vdW-DF2, all of them were too strong. RPBE's error is mostly that of NH₃ and two alkanes, which it binds too weakly or not at all. In rev-vdW-DF2, 7 differences between them of over 0.2 eV (0.61 on average) were 25% off, and 100% had the right sign. So rev-vdW-DF2 missed our pass mark (0.2 eV and 25%, with differences under 50% off and 85% right in sign). Trends between faces are barely tested. No measured case had a halogen, a precursor or a large ligand, or was on Mo or a compound."], "this_network": {"fragments": 48, "steps": {"with a saddle": 70, "with no saddle on their lowest proposed path": 4, "with an estimated top": 2, "dropped, since a fragment of theirs falls apart by itself": 1, "left out for want of a value": 1}, "layers": 9, "left_out": ["MoO(OH)Cl2* + H* → MoOCl2* + H2O*"]}, "how_steps_are_given": "Each functional's list is the reaction energy and the barrier (electronic, in eV), and log10 of the rate constant per second at 200, 300 and 400 °C. All are for the bare face, and count from reactants that lie apart, so crowding changes them. A rate is the constant times each reactant's coverage, and a landing's is for one site at its dose's pressure. The bonds and the prefactor are rev-vdW-DF2's, and the prefactor goes with the electronic barrier at 300 °C. The lists of fastest steps rank only scissions, chosen transfers and desorption, and not additions or most other reverse steps, which may be faster.", "cycle": {"simulation": "rev-vdW-DF2's at 400 °C", "outcome": "no growth of MoSi2, with solid SiO2 favoured", "route": "A closed route for one unit of film, which doesn't run at any useful rate. It's pieced together from the commonest steps in any of that simulation's cycles, with a preference for taking up a co-reactant and for ordinary by-products.", "net": {"reaction": "MoO2Cl2(g) + 2 SiCl4(g) + 7 H2(g) → MoSi2(s) + 10 HCl(g) + 2 H2O(g)", "electronic energy, and free energy at 200, 300 and 400 °C with each gas at 1 bar, in eV": {"rev-vdW-DF2": [5.01, 3.69, 3.33, 2.99], "r²SCAN+rVV10": [5.12, 3.8, 3.45, 3.1], "optB88-vdW": [5.98, 4.66, 4.31, 3.96], "RPBE": [4.85, 3.53, 3.17, 2.83]}, "agreement": "The functionals agree on the sign at 300 °C, where they differ by up to 1.14 eV, or 32% of its mean size.", "by_other_methods": {"about": "Enthalpy at 298 K, partly from measurement. The gases and the solid's free atoms are in each method, in Gaussians, with rev-vdW-DF2's vibrations. The atoms condense by their elements' measured enthalpies of sublimation (CRC Handbook, 2000), and a compound forms from its elements in rev-vdW-DF2. It has no spin–orbit coupling, whose lowering of a heavy atom would put deposition further downhill. No rate or simulation uses it. Against the tabulated enthalpies of 12 reductions of gaseous halides and oxides by H₂, the mean absolute error was 0.46 eV (20% of the mean size) in ωB97M-V, 0.55 (23%) in ωB97M(2) and 0.35 (15%) in CCSD(T). So ωB97M-V missed our pass mark (0.5 eV and 15%). On the 26 reactions by which the slabs' methods were checked, the mean absolute error was 0.72 eV (21% of the mean size) in ωB97M-V, 0.85 (25%) in ωB97M(2) and 0.32 (9.4%) in CCSD(T). On the 3 that burn ligands, the mean absolute error was 1.68 eV (2.7% of the mean size) in ωB97M-V, 1.68 (2.7%) in ωB97M(2) and 0.32 (2.1%) in CCSD(T) (on the 1 that gave a value). No scored case had Rh or Ir.", "enthalpy_at_25_°C_eV": {"CCSD(T)": 3.59, "ωB97M-V": 3.48, "ωB97M(2)": 4.27}}}, "doses": [{"dose": "MoO2Cl2", "sum": "1/5 MoSi2(s) + MoO2Cl2(g) + 2 H* → 2/5 Mo3Si(s) + 2 HCl(g) + 2 O*", "steps": [{"step": "MoO2Cl2(g) → MoO2Cl2*", "rev-vdW-DF2": [-2.96, 0.0, 3.8, 3.7, 3.7], "r²SCAN+rVV10": [-3.25, 0.0, 3.8, 3.7, 3.7], "optB88-vdW": [-3.02, 0.0, 3.8, 3.7, 3.7], "RPBE": [-1.4, 0.0, 3.8, 3.7, 3.7]}, {"step": "MoO2Cl2* → MoO2Cl* + Cl*", "rev-vdW-DF2": [-1.05, 0.19, 10.9, 11.2, 11.4], "r²SCAN+rVV10": [-1.29, 0.0, 13.0, 13.0, 13.0], "optB88-vdW": [-0.99, 0.22, 10.5, 10.9, 11.2], "RPBE": [-1.35, 0.19, 10.8, 11.1, 11.4], "bonds_at_the_saddle": "Mo–Cl 3.00 Å", "log10_prefactor": 12.8}, {"step": "MoO2Cl* → MoOCl* + O*", "rev-vdW-DF2": [-0.12, 0.87, 3.4, 5.0, 6.1], "r²SCAN+rVV10": [-0.14, 1.06, 1.4, 3.4, 4.7], "optB88-vdW": [-0.15, 0.85, 3.6, 5.2, 6.3], "RPBE": [-0.04, 0.99, 2.1, 4.0, 5.2], "bonds_at_the_saddle": "Mo–O 2.22 Å", "log10_prefactor": 12.7}, {"step": "MoOCl* + Cl* → MoOCl2*", "rev-vdW-DF2": [0.75, 0.89, 2.9, 4.5, 5.7], "r²SCAN+rVV10": [0.74, 0.88, 3.0, 4.6, 5.8], "optB88-vdW": [0.78, 0.88, 3.0, 4.6, 5.8], "RPBE": [1.07, 1.1, 0.6, 2.7, 4.1], "bonds_at_the_saddle": "Mo–Cl 3.20 Å", "log10_prefactor": 12.4}, {"step": "MoOCl2* → MoCl2* + O*", "rev-vdW-DF2": [-0.62, 0.26, 9.9, 10.4, 10.7], "r²SCAN+rVV10": [-0.61, 0.33, 9.1, 9.7, 10.1], "optB88-vdW": [-0.62, 0.28, 9.7, 10.2, 10.6], "RPBE": [-0.72, 0.26, 9.9, 10.3, 10.7], "bonds_at_the_saddle": "Mo–O 2.26 Å", "log10_prefactor": 12.7}, {"step": "MoCl2* → MoCl* + Cl*", "rev-vdW-DF2": [-0.19, 0.7, 5.4, 6.7, 7.7], "r²SCAN+rVV10": [-0.13, 0.85, 3.9, 5.4, 6.5], "optB88-vdW": [-0.24, 0.68, 5.7, 6.9, 7.8], "RPBE": [-0.37, 0.71, 5.4, 6.7, 7.6], "bonds_at_the_saddle": "Mo–Cl 2.90 Å", "log10_prefactor": 12.9}, {"step": "MoCl* → Mo* + Cl*", "rev-vdW-DF2": [0.62, 1.07, 1.0, 2.9, 4.3], "r²SCAN+rVV10": [0.63, 1.17, -0.2, 2.0, 3.5], "optB88-vdW": [0.62, 1.07, 1.0, 2.9, 4.3], "RPBE": [0.61, 1.15, 0.1, 2.2, 3.7], "bonds_at_the_saddle": "Mo–Cl 2.97 Å", "log10_prefactor": 12.3}, {"step": "Cl* + H* → HCl*", "times": "2", "rev-vdW-DF2": [1.75, 1.96, -7.1, -3.6, -1.1], "r²SCAN+rVV10": [1.94, 2.19, -9.5, -5.5, -2.7], "optB88-vdW": [1.8, 2.05, -8.0, -4.3, -1.7], "RPBE": [1.74, 2.02, -7.7, -4.0, -1.5], "bonds_at_the_saddle": "Cl–H 1.47 Å", "log10_prefactor": 13.7}, {"step": "HCl* → HCl(g)", "times": "2", "rev-vdW-DF2": [0.27, 0.27, 11.5, 11.9, 12.1], "r²SCAN+rVV10": [0.29, 0.29, 11.3, 11.7, 12.0], "optB88-vdW": [0.3, 0.3, 11.2, 11.6, 11.9], "RPBE": [-0.01, 0.0, 13.0, 13.1, 13.1], "log10_prefactor": 14.2}, {"step": "Mo* → Mo(s)", "reaction_energy_eV": {"rev-vdW-DF2": -0.7, "r²SCAN+rVV10": -0.64, "optB88-vdW": -0.71, "RPBE": -0.48}}, {"step": "3/5 MoSi2(s) → 1/5 Mo3Si(s) + Si*", "times": "1/3", "reaction_energy_eV": {"rev-vdW-DF2": 0.61, "r²SCAN+rVV10": 0.72, "optB88-vdW": 0.56, "RPBE": 0.61}}, {"step": "3 Mo(s) + Si* → Mo3Si(s)", "times": "1/3", "reaction_energy_eV": {"rev-vdW-DF2": -1.25, "r²SCAN+rVV10": -1.47, "optB88-vdW": -1.17, "RPBE": -1.26}}]}, {"dose": "SiCl4", "sum": "2/5 Mo3Si(s) + 2 SiCl4(g) + 8 H* → 6/5 MoSi2(s) + 8 HCl(g)", "steps": [{"step": "SiCl4(g) → SiCl4*", "times": "2", "rev-vdW-DF2": [-0.41, 0.0, 4.8, 4.8, 4.7], "r²SCAN+rVV10": [-0.42, 0.0, 4.8, 4.8, 4.7], "optB88-vdW": [-0.52, 0.0, 4.8, 4.8, 4.7], "RPBE": [0.23, 0.23, -0.9, -0.3, 0.2]}, {"step": "SiCl4* → SiCl3* + Cl*", "times": "2", "rev-vdW-DF2": [-1.45, 4.0, 5.5, 6.5], "r²SCAN+rVV10": [-1.54, 0.95, 2.5, 4.3, 5.5], "optB88-vdW": [-1.46, 0.87, 3.4, 5.0, 6.1], "RPBE": [-1.36, 1.13, 0.7, 2.7, 4.2], "bonds_at_the_saddle": "Si–Cl 2.16 Å", "log10_prefactor": 12.7}, {"step": "SiCl3* → SiCl2* + Cl*", "times": "2", "rev-vdW-DF2": [-0.32, 0.23, 10.1, 10.5, 10.8], "r²SCAN+rVV10": [-0.35, 0.3, 9.3, 9.8, 10.2], "optB88-vdW": [-0.26, 0.34, 8.8, 9.5, 9.9], "RPBE": [-0.12, 0.61, 6.0, 7.1, 7.9], "bonds_at_the_saddle": "Cl–Si 2.62 Å", "log10_prefactor": 12.5}, {"step": "SiCl2* → SiCl* + Cl*", "times": "2", "rev-vdW-DF2": [-0.26, 0.29, 9.4, 10.0, 10.4], "r²SCAN+rVV10": [-0.31, 0.37, 8.6, 9.3, 9.8], "optB88-vdW": [-0.18, 0.32, 9.1, 9.7, 10.1], "RPBE": [-0.37, 0.32, 9.2, 9.8, 10.2], "bonds_at_the_saddle": "Cl–Si 2.32 Å", "log10_prefactor": 12.6}, {"step": "SiCl* → Cl* + Si*", "times": "2", "rev-vdW-DF2": [-0.59, 0.3, 9.5, 10.1, 10.4], "r²SCAN+rVV10": [-0.56, 0.52, 7.2, 8.1, 8.8], "optB88-vdW": [-0.61, 0.23, 10.3, 10.7, 11.0], "RPBE": [-0.62, 0.35, 9.0, 9.6, 10.1], "bonds_at_the_saddle": "Si–Cl 2.22 Å", "log10_prefactor": 12.7}, {"step": "5/4 Mo3Si(s) + Si* → 3/4 Mo5Si3(s)", "times": "0.32", "reaction_energy_eV": {"rev-vdW-DF2": -0.75, "r²SCAN+rVV10": -0.87, "optB88-vdW": -0.73, "RPBE": -0.77}}, {"step": "1/7 Mo5Si3(s) + Si* → 5/7 MoSi2(s)", "times": "1.68", "reaction_energy_eV": {"rev-vdW-DF2": -0.59, "r²SCAN+rVV10": -0.69, "optB88-vdW": -0.53, "RPBE": -0.58}}, {"step": "Cl* + H* → HCl*", "times": "8", "values": "as above"}, {"step": "HCl* → HCl(g)", "times": "8", "values": "as above"}]}, {"dose": "H2", "sum": "7 H2(g) + 2 O* → 2 H2O(g) + 10 H*", "steps": [{"step": "H2(g) → H2*", "times": "7", "rev-vdW-DF2": [-0.06, 0.0, 5.8, 5.7, 5.7], "r²SCAN+rVV10": [-0.06, 0.0, 5.8, 5.7, 5.7], "optB88-vdW": [-0.08, 0.0, 5.8, 5.7, 5.7], "RPBE": [0.02, 0.02, 5.8, 5.7, 5.7]}, {"step": "H2* → 2 H*", "times": "7", "rev-vdW-DF2": [-0.98, 0.7, 3.0, 4.2, 4.9], "r²SCAN+rVV10": [-1.19, 0.66, 3.4, 4.5, 5.2], "optB88-vdW": [-1.0, 0.76, 2.4, 3.6, 4.5], "RPBE": [-0.97, 0.78, 2.2, 3.4, 4.3], "bonds_at_the_saddle": "H–H 0.95 Å", "log10_prefactor": 10.3}, {"step": "H* + O* → OH*", "times": "2", "rev-vdW-DF2": [0.08, 1.56, -2.8, 0.0, 2.0], "r²SCAN+rVV10": [0.05, 1.69, -4.2, -1.1, 1.0], "optB88-vdW": [0.15, 1.65, -3.8, -0.8, 1.3], "RPBE": [-0.15, 1.58, -3.0, -0.2, 1.8], "bonds_at_the_saddle": "O–H 1.29 Å", "log10_prefactor": 13.7}, {"step": "OH* + H* → H2O*", "times": "2", "rev-vdW-DF2": [1.42, 1.82, -6.1, -2.8, -0.5], "r²SCAN+rVV10": [1.54, 1.97, -7.7, -4.2, -1.6], "optB88-vdW": [1.52, 1.92, -7.2, -3.7, -1.3], "RPBE": [1.43, 1.92, -7.2, -3.7, -1.3], "bonds_at_the_saddle": "O–H 1.27 Å", "log10_prefactor": 13.2}, {"step": "H2O* → H2O(g)", "times": "2", "rev-vdW-DF2": [0.44, 0.44, 11.1, 11.7, 12.1], "r²SCAN+rVV10": [0.56, 0.56, 9.9, 10.7, 11.2], "optB88-vdW": [0.42, 0.42, 11.3, 11.9, 12.3], "RPBE": [0.13, 0.13, 13.0, 13.1, 13.1], "log10_prefactor": 15.6}]}]}, "competing_reactions": {"fastest_steps_of_each_reactant_and_ligand": {"MoO2Cl2*": [{"step": "MoO2Cl2* → MoO2Cl* + Cl*", "values": "as above"}, {"step": "MoO2Cl2* → MoOCl2* + O*", "rev-vdW-DF2": [-0.43, 0.39, 8.9, 9.6, 10.1], "r²SCAN+rVV10": [-0.68, 0.17, 11.2, 11.5, 11.7], "optB88-vdW": [-0.37, 0.47, 8.1, 8.9, 9.5], "RPBE": [-0.33, 0.52, 7.5, 8.4, 9.1], "bonds_at_the_saddle": "Mo–O 2.59 Å", "log10_prefactor": 13.0}, {"step": "MoO2Cl2* + Si* → MoO2Cl* + SiCl*", "rev-vdW-DF2": [-0.47, 0.66, 5.9, 7.1, 8.0], "r²SCAN+rVV10": [-0.73, 0.57, 6.9, 7.9, 8.7], "optB88-vdW": [-0.38, 0.65, 6.0, 7.2, 8.1], "RPBE": [-0.73, 0.55, 7.2, 8.2, 8.9], "bonds_at_the_saddle": "Mo–Cl 2.43 Å, Cl–Si 2.97 Å", "log10_prefactor": 13.0}, {"step": "MoO2Cl2* → MoO2Cl2(g)", "rev-vdW-DF2": [2.96, 2.96, -12.6, -7.3, -3.5], "r²SCAN+rVV10": [3.25, 3.25, -15.6, -9.8, -5.7], "optB88-vdW": [3.02, 3.02, -13.2, -7.8, -4.0], "RPBE": [1.4, 1.4, 4.1, 6.5, 8.2], "log10_prefactor": 18.8}], "SiCl4*": [{"step": "SiCl4* → SiCl4(g)", "rev-vdW-DF2": [0.41, 0.41, 12.0, 12.5, 12.9], "r²SCAN+rVV10": [0.42, 0.42, 11.8, 12.4, 12.8], "optB88-vdW": [0.52, 0.52, 10.8, 11.6, 12.1], "RPBE": [-0.23, 0.0, 13.0, 13.1, 13.1], "log10_prefactor": 16.1}, {"step": "SiCl4* → SiCl3* + Cl*", "values": "as above"}], "H2*": [{"step": "H2* → H2(g)", "rev-vdW-DF2": [0.06, 0.06, 11.5, 11.4, 11.4], "r²SCAN+rVV10": [0.06, 0.06, 11.5, 11.5, 11.4], "optB88-vdW": [0.08, 0.08, 11.3, 11.3, 11.2], "RPBE": [-0.02, 0.0, 12.3, 12.1, 12.0], "log10_prefactor": 12.0}, {"step": "H2* → 2 H*", "values": "as above"}, {"step": "H2* + O* → OH* + H*", "rev-vdW-DF2": [-0.91, 0.76, 1.8, 3.2, 4.1], "r²SCAN+rVV10": [-1.14, 0.68, 2.7, 3.9, 4.7], "optB88-vdW": [-0.84, 0.85, 0.9, 2.4, 3.4], "RPBE": [-1.12, 0.84, 1.1, 2.5, 3.5], "bonds_at_the_saddle": "H–H 0.95 Å, H–O 1.34 Å", "log10_prefactor": 9.9}]}, "the_precursor_alone": {"about": "One dose and purge of the precursor on the clean face at 400 °C, in rev-vdW-DF2's simulation.", "gases_given_off_less_taken_up_per_nm2": {"MoO2Cl2(g)": -8.1, "SiCl2(g)": 5.5, "MoOCl3(g)": 1.6, "MoCl4(g)": 0.04, "MoOCl2(g)": 0.011}, "left_on_each_nm2": {"O*": 14, "SiO*": 0.07}, "one_of_its_routes": "1/15 MoSi2(s) + MoO2Cl2(g) → 2/15 Mo3Si(s) + 2/3 MoOCl3(g) + 4/3 O*", "steps": [{"step": "MoO2Cl2(g) → MoO2Cl2*", "values": "as above"}, {"step": "MoO2Cl2* → MoO2Cl* + Cl*", "values": "as above"}, {"step": "MoO2Cl* → MoOCl* + O*", "values": "as above"}, {"step": "MoOCl* → MoO* + Cl*", "times": "1/3", "rev-vdW-DF2": [0.13, 0.74, 4.8, 6.1, 7.1], "r²SCAN+rVV10": [0.14, 0.86, 3.5, 5.1, 6.2], "optB88-vdW": [0.14, 0.75, 4.7, 6.1, 7.1], "RPBE": [0.02, 0.74, 4.8, 6.1, 7.1], "bonds_at_the_saddle": "Mo–Cl 3.03 Å", "log10_prefactor": 12.7}, {"step": "MoOCl* + Cl* → MoOCl2*", "times": "2/3", "values": "as above"}, {"step": "MoOCl2* + Cl* → MoOCl3*", "times": "2/3", "rev-vdW-DF2": [0.94, 0.98, 1.9, 3.7, 5.0], "r²SCAN+rVV10": [1.12, 1.14, 0.1, 2.2, 3.7], "optB88-vdW": [0.94, 0.95, 2.1, 3.9, 5.2], "RPBE": [1.19, 1.19, -0.3, 1.9, 3.5], "bonds_at_the_saddle": "Mo–Cl 3.07 Å", "log10_prefactor": 12.3}, {"step": "MoOCl3* → MoOCl3(g)", "times": "2/3", "rev-vdW-DF2": [3.14, 3.14, -13.4, -7.7, -3.8], "r²SCAN+rVV10": [3.37, 3.37, -15.8, -9.7, -5.5], "optB88-vdW": [3.08, 3.08, -12.7, -7.2, -3.3], "RPBE": [1.42, 1.42, 4.9, 7.4, 9.1], "log10_prefactor": 19.9}, {"step": "MoO* → Mo(s) + O*, as at a kink, with no saddle by assumption", "times": "1/3", "reaction_energy_eV": {"rev-vdW-DF2": -0.27, "r²SCAN+rVV10": -0.16, "optB88-vdW": -0.31, "RPBE": 0.09}}, {"step": "3/4 Mo5Si3(s) → 5/4 Mo3Si(s) + Si*", "times": "0.1067", "reaction_energy_eV": {"rev-vdW-DF2": 0.75, "r²SCAN+rVV10": 0.87, "optB88-vdW": 0.73, "RPBE": 0.77}}, {"step": "1/2 Mo(s) + Si* → 1/2 MoSi2(s)", "times": "2/3", "reaction_energy_eV": {"rev-vdW-DF2": -0.72, "r²SCAN+rVV10": -0.85, "optB88-vdW": -0.66, "RPBE": -0.72}}, {"step": "5/7 MoSi2(s) → 1/7 Mo5Si3(s) + Si*", "times": "0.56", "reaction_energy_eV": {"rev-vdW-DF2": 0.59, "r²SCAN+rVV10": 0.69, "optB88-vdW": 0.53, "RPBE": 0.58}}]}, "by_thermodynamics": {"about": "Each reactant's most favourable overall reaction by itself or with the film, whatever its rate, among the calculated solids and this network's gases, by rev-vdW-DF2's free energy at 300 °C.", "MoO2Cl2": {"reaction": "3/2 MoSi2(s) + MoO2Cl2(g) → 1/2 Mo5Si3(s) + SiO2(s) + 1/2 SiCl4(g)", "electronic energy, and free energy at 200, 300 and 400 °C with each gas at 1 bar, in eV": {"rev-vdW-DF2": [-4.23, -3.56, -3.43, -3.3], "r²SCAN+rVV10": [-4.87, -4.19, -4.06, -3.94], "optB88-vdW": [-4.54, -3.86, -3.73, -3.61], "RPBE": [-3.18, -2.5, -2.37, -2.25]}, "agreement": "The functionals agree on the sign at 300 °C, where they differ by up to 1.69 eV, or 50% of its mean size."}, "SiCl4": "none", "H2": "none"}, "decomposition_in_the_gas": {"method": "Single points in Gaussian bases in our DFT code, on PBE0-D3(BJ) structures, for the single steps that a search with the learned potential OrbMol-v2 found likeliest. Saddles have transition-state theory's rates, and bonds that break without one a ceiling, from rejoining at every collision. The rates are for 10 Pa of the vapour in 100 Pa of N2, and are forward ones alone, so less is lost where the products rejoin. Surfaces, chains and routes of several steps aren't counted, and can be far faster. Against 5 measured rates of silanes' and aluminium alkyls' eliminations at high pressure, the rates were off by a mean factor of 18.1 in ωB97M-V, 19.8 in PBE0-D3(BJ) and 86.0 in r²SCAN-D4. As free-energy barriers, in ωB97M-V, 8 differences between them of over 0.2 eV (0.68 on average) were 29% off, and 100% had the right sign. So ωB97M-V missed our pass mark (tenfold, with differences under 50% off and 85% right in sign). No transition metal's rate was checked, nor the slowing at low pressure. These rates aren't in the simulation.", "MoO2Cl2": {"fastest_at_400_°C": "MoO2Cl2 → MoO2Cl + Cl", "log10 of a ceiling on the calculated channels' forward rate per second at 200, 300 and 400 °C": {"ωB97M-V": [-27.8, -20.4, -15.4], "PBE0-D3(BJ)": [-28.8, -21.3, -16.1], "r²SCAN-D4": [-30.6, -22.7, -17.2], "ωB97M(2)": [-29.0, -21.4, -16.2], "CCSD(T)": [-27.8, -20.5, -15.4]}}, "SiCl4": {"fastest_at_400_°C": "SiCl4 → SiCl3 + Cl", "log10 of a ceiling on the calculated channels' forward rate per second at 200, 300 and 400 °C": {"ωB97M-V": [-33.7, -25.2, -19.3], "PBE0-D3(BJ)": [-31.8, -23.6, -18.0], "r²SCAN-D4": [-31.6, -23.5, -17.9], "ωB97M(2)": [-33.3, -24.9, -19.1], "CCSD(T)": [-32.7, -24.4, -18.6]}}, "H2": {"fastest_at_400_°C": "H2 → 2 H", "log10 of a ceiling on the calculated channels' forward rate per second at 200, 300 and 400 °C": {"ωB97M-V": [-39.8, -31.6, -25.8], "PBE0-D3(BJ)": [-38.0, -30.1, -24.5], "r²SCAN-D4": [-39.4, -31.3, -25.6], "ωB97M(2)": [-39.8, -31.6, -25.8], "CCSD(T)": [-40.2, -31.9, -26.1]}}}}, "simulated_growth": {"about": "Simulated every 25 °C. Growth is the metal's atoms a nm² in the last cycle, and counts from 0.15. It's unlimited, as in chemical vapour deposition, if it's over 30 or if a dose of the precursor by itself still deposits over a quarter as much after 200 to 1,900 s of it, on the shared steps, which lack any traps or routes that this cycle's add. That deposit may then still be changing, by tenfold or more. What one reactant deposits otherwise is named at about that share, and etching is a net loss of the metal. Such rates assume an endless supply of gas. Self-limited growth needn't be saturated, since the cycle may clear the residues that stop a reactant by itself. A window is where growth is self-limited, the metal's share of the deposit is within 9 at.% of the film's, the precursor doesn't go on depositing with its residues, and no foreign solid is named. One is named only if it's favoured at the end of every dose (in unlimited growth, of the precursor's), among the elements and the incomplete set of compounds, nearly all binary, that were calculated. The face also has to hold over one atom a nm² of each of its foreign elements, even if only in whole ligands, so a solid may be favoured within a window too. Of several, the one that gains most for each of its atoms is named, though another may be more stable. All four functionals put every checked deposition from a halide, a carbonyl or RuO4 too far uphill, by about half of its enthalpy's mean size, so a lack of growth, or etching, may be false even where they agree.", "doubt": "SiO leaves as fast as its vapour pressure in the model allows at 550 °C in rev-vdW-DF2. That rate is an upper bound, and the pressure can be several powers of ten off, so any etching, onset or end of growth there is unsure. Near or below the simulated amounts of O*, DFT's layers rebuild the face or react, so their saturation is unsure, and a real face may go on reacting.", "rev-vdW-DF2": {"outcomes": {"50 to 550 °C": "no growth of MoSi2, with solid SiO2 favoured", "575 to 625 °C": "no growth of MoSi2, with solid MoO2 favoured", "650 °C": "no growth of MoSi2"}, "°C": [100, 150, 200, 250, 300, 350, 400], "Mo in a cycle": [0, 0, 0, 0, 0, 0, 0], "Si in a cycle": [0, 0, 0, 0, 0, 0, 0], "Mo from the precursor alone": [0.011, 0, 0, 0, 0, 0, 0], "still_changing_in_the_last_cycle": "75 °C", "at_400_°C_where_the_cycles_give_no_growth": {"left_on_each_nm2": {"O*": 15, "SiO*": 0.14, "H*": 0.097}, "most_limiting_step": "2 OH* → H2O* + O*, in the dose and purge of H2. Its barrier on the bare face is 1.35 eV. Made ten times faster both ways, it raises the growth a few cycles later from 0.00054 to 0.0013, the most of 13 tried that pile up no residue. Over the last 20 of 200 more cycles the mean growth is 0.0021 with that haste, and 0.0005 without."}}, "r²SCAN+rVV10": {"outcomes": {"50 to 650 °C": "no growth of MoSi2, with solid SiO2 favoured"}, "°C": [100, 150, 200, 250, 300, 350, 400], "Mo in a cycle": [0.014, 0, 0, 0, 0, 0, 0], "Si in a cycle": [0, 0, 0, 0, 0, 0, 0], "Mo from the precursor alone": [0.0056, 0.014, 0, 0, 0, 0, 0], "where_the_film_loses_almost_only_Si,_which_can't_last": "625 to 650 °C", "at_400_°C_where_the_cycles_give_no_growth": {"left_on_each_nm2": {"O*": 15, "SiO*": 2.1, "H*": 0.65}, "most_limiting_step": "The face is still slowly filling with O, of which the doses remove less than they bring."}}, "optB88-vdW": {"outcomes": {"50 to 525 °C": "no growth of MoSi2, with solid SiO2 favoured", "550 to 650 °C": "no growth of MoSi2, with solid MoO2 favoured"}, "°C": [100, 150, 200, 250, 300, 350, 400], "Mo in a cycle": [0, 0, 0, 0, 0, 0, 0], "Si in a cycle": [0, 0, 0, 0, 0, 0, 0], "Mo from the precursor alone": [0.017, 0, 0, 0, 0, 0, 0], "still_changing_in_the_last_cycle": "75 °C", "earlier_cycles_that_did_grow_where_the_last_doesn't,_if_ten_or_more": {"100 °C": 11}, "at_400_°C_where_the_cycles_give_no_growth": {"left_on_each_nm2": {"O*": 15, "H*": 0.28}, "most_limiting_step": "None was found within a few cycles, but making 2 OH* → H2O* + O* ten times faster both ways helps later. Over the last 20 of 200 more cycles the mean growth is 4.8e-05 with that haste, and 7.5e-06 without. No other step was followed so long."}}, "RPBE": {"outcomes": {"50 to 500 °C": "no growth of MoSi2, with solid SiO2 favoured", "525 to 550 °C": "no growth of MoSi2", "575 to 650 °C": "etching"}, "°C": [100, 150, 200, 250, 300, 350, 400], "Mo in a cycle": [0, 0, 0, 0, 0, 0, 0], "Si in a cycle": [0, 0, 0, 0, 0, 0, -0.01], "Mo from the precursor alone": [0.013, 0, 0, 0, 0, 0, 0], "still_changing_in_the_last_cycle": "100 and 475 °C", "earlier_cycles_that_did_grow_where_the_last_doesn't,_if_ten_or_more": {"125 °C": 14}, "at_400_°C_where_the_cycles_give_no_growth": {"left_on_each_nm2": {"O*": 13, "H*": 0.22}}}, "rev-vdW-DF2, if every adsorbate crowds every other": {"50 to 650 °C": "no growth of MoSi2, with solid SiO2 favoured"}, "rev-vdW-DF2, if a metal atom can join or leave the film with one halogen, as at a kink": {"50 to 550 °C": "no growth of MoSi2, with solid SiO2 favoured", "575 to 625 °C": "no growth of MoSi2, with solid MoO2 favoured", "650 °C": "no growth of MoSi2"}}, "one_simulated_cycle": {"about": "Cycle 100 of rev-vdW-DF2's simulation at 400 °C, on each nm². Only the largest amounts are given.", "doses": [{"dose": "MoO2Cl2", "gases_given_off_less_taken_up": {"H2(g)": 0.027}, "left_after_its_purge": {"O*": 15, "SiO*": 0.14}, "change_in_solids": {}}, {"dose": "SiCl4", "gases_given_off_less_taken_up": {"H2(g)": 0.011}, "left_after_its_purge": {"O*": 15, "SiO*": 0.14}, "change_in_solids": {}}, {"dose": "H2", "gases_given_off_less_taken_up": {"H2(g)": -0.041}, "left_after_its_purge": {"O*": 15, "SiO*": 0.14, "H*": 0.097}, "change_in_solids": {}}]}, "simulated_window_up_to_400_°C": {"rev-vdW-DF2": "none", "r²SCAN+rVV10": "none", "optB88-vdW": "none", "RPBE": "none", "agreement": "No functional has one.", "rev-vdW-DF2, if every adsorbate crowds every other": "none", "rev-vdW-DF2, if the steps whose tops weren't found have no barrier": "none", "rev-vdW-DF2, if a metal atom can join or leave the film with one halogen, as at a kink": "none"}}